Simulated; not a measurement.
{"formula": "TlBiMnF6", "space_group": "P-31c", "property": "magnetic ordering temperature, exchange couplings and magnons", "method": {"name": "r²SCAN+U (U = 1.7 eV on Mn) fit to collinear orders' energies, with a classical Monte Carlo", "program": "The DFT code and UppASD 6.0.2", "known_error": "On oxides and fluorides with a U it was mostly too low, and came within a quarter of the measured ordering temperature for 7 of 9 in our first test but only 1 of 11 in a second, where it gave 0.1 to 2 times the measured one, and it was far too high for a ferromagnetic iodide."}, "notes": ["These values belong to the calculated collinear order, which may well not be the real one, and another order would have others.", "The couplings are from the energies of collinear orders, with the relaxed crystal held. 10 runs were made, in cells of up to 36 atoms. The k-meshes have 15 to 32 points.", "The model leaves out anisotropy, which can hold a collinear order against a small gain.", "The Curie–Weiss temperature is much rougher than an ordering temperature, and can have the wrong sign where couplings compete.", "A coupling's neighbours are the number of such pairs that an atom of its first site has, on average.", "With the same couplings, quantum spins S would have mean-field and Curie–Weiss temperatures (S + 1)/S times as large as these classical ones.", "With a U the couplings and magnons may still be too strong. Classical spins order too low, which can hide that in the temperature.", "The values leave out spin–orbit coupling.", "The remaining notes are on the crystal's structure and ground state.", "In our tests on five chlorides and bromides, the gap in r²SCAN with a U was up to 1.5 eV too narrow. We have tested no fluoride, whose gap may be several eV too narrow.", "With spin–orbit coupling a gap in r²SCAN+U is usually too narrow, so it needn't be nearer the real one than the gap without.", "r²SCAN+U can choose the wrong magnetic order, or give one to a crystal that really has none."], "caution": "Some of these results are doubtful; see the notes after them.", "structure": {"cell": {"a": 6.008, "c": 11.139}, "sites": [["Tl", "2b", 0, 0, 0], ["Bi", "2c", "1/3", "2/3", 0.25], ["Mn", "2d", "2/3", "1/3", 0.25], ["F", "12i", 0.0179, 0.3878, 0.6473]], "relaxed_in": "r²SCAN+U (U = 1.7 eV on Mn)", "starting_structure": "a calculated one from the Alexandria database"}, "values": {"curie_temperature_K": null, "mean_field_temperature_K": null, "curie_weiss_temperature_K": -1.3, "model_keeps_the_order": false, "magnon_bandwidth_meV": null, "mean_spins_with_what_they_induce_μB": {"Mn": 5.0}, "chief_couplings": [{"pair": "Mn–Mn", "distance_Å": 6.01, "neighbours": 6, "J_meV": -0.05}, {"pair": "Mn–Mn", "distance_Å": 6.56, "neighbours": 6, "J_meV": 0.01}, {"pair": "Mn–Mn", "distance_Å": 8.9, "neighbours": 6, "J_meV": -0.01}]}, "ground_state": {"method": "r²SCAN+U", "program": "dft", "energy_above_hull_meV_per_atom": 94, "magnetic_order": "ferromagnetic", "kind_of_order_is_decided_in_this_method": false}, "notes_on_the_results": {"notes": ["They are fitted to E = −Σ J e·e over pairs of unit vectors, so a positive J favours parallel spins. There are 3 couplings, out to 8.9 Å, which take in those of longer bonds. The fit misses the energies by 0.00 meV per spin, where those energies span 0.25 meV per spin. One of the orders lies 0.25 meV per spin below the calculated order.", "All of one atom's couplings add up to: Mn −0.33 meV.", "Cooled in UppASD, the model ends in a spiral with a period of about 10 Å, 0.25 meV per spin below this order. In that state the Mn–Mn pairs at 6.01 Å that are parallel in this order have a mean cosine of −0.42, and the Mn–Mn pairs at 8.90 Å that are parallel in this order have a mean cosine of −0.61.", "In a classical Monte Carlo (UppASD) the cooled state orders at 0.25 K, against 0.67 K in mean field. Since that state isn't the collinear order that was calculated, neither of its temperatures is given as a value.", "The remaining notes are on the crystal's structure and ground state.", "The magnetic order is undecided, since the lowest states are too close to rank with confidence.", "The gap depends on the order: in r²SCAN+U and on the same k-points, another state, with opposed spins and no net moment, has a gap that is 0.15 eV wider."]}, "run_times": {"this_property": ["r²SCAN+U single point, 3 runs (spin-polarised): from 31 s (18 atoms, 32 k-points) to 48 s (36 atoms, 16 k-points) on 4 vCPUs (Intel Xeon), summing to 1.9 min.", "r²SCAN+U single point, 7 runs (36 atoms, spin-polarised): from 15 s (15 k-points) to 71 s (16 k-points) on 16 vCPUs (Intel Xeon), summing to 3.2 min.", "UppASD, classical Heisenberg Monte Carlo temperature scan with the model's ground state (2 spins and 18 couplings per cell, supercells of some thousands of spins): 27 s on 16 vCPUs (AMD EPYC).", "Together these used 66 vCPU-minutes."]}}